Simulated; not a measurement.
{"formula": "Sn3SeS2", "space_group": "C2/c", "property": "orbital make-up of the electronic states", "method": {"name": "r²SCAN+rVV10, with Löwdin's projections of the states", "program": "our DFT code", "known_error": "In our tests on 61 crystals, our DFT code and VASP agreed within 0.05 eV on a centre and 1 point on a share nine times in ten, but another choice of orbitals often changes a share by 10 to 60% of itself, and typically moves a centre by 0.1 eV, or by 0.3 for an early metal's d and 0.7 for a metal's p."}, "notes": ["Our DFT code projects the states on free atoms' orbitals, made orthogonal by Löwdin's method, and our own script averages over energy, so counts and shares are approximate.", "A shell's centre is the mean energy of the middle 80% of its filled states, over all its element's atoms, and its marks are the means around their 10% and 90% points. Its count includes its share of the bonds, so a formally empty shell has one too.", "Energies are from the Fermi level, and states are counted down to −17 eV. A shell may have gaps between its marks, so its centre is a mean and needn't be a level. Weight in a distant band can pull a mark far out, and the centre too.", "Densities of states are of both spins, and are converged to about 5%, except beside narrow peaks and in dips. Those at the Fermi level are averaged over about 0.1 eV, so beside a steep edge they take in its tail.", "The rest of the states lies in shells that aren't named, such as most elements' outer s, or in no orbital, as between the atoms.", "These states are calculated without spin–orbit coupling, which would split Se 4p and Sn 5p.", "The remaining notes are on the crystal's structure and ground state.", "The ground state's two gaps alone don't show whether spin–orbit coupling has inverted the bands."], "caution": "The crystal's structure or ground state is in some doubt; see the notes after the results.", "values": {"filled_shells": {"Sn 5s": {"electrons_per_atom": 1.9, "centre_eV": -6.35, "lower_mark_eV": -9.6, "upper_mark_eV": -1.3}, "Sn 5p": {"electrons_per_atom": 1.7, "centre_eV": null, "lower_mark_eV": null, "upper_mark_eV": -1.6}, "Se 4p": {"electrons_per_atom": 4.5, "centre_eV": -3.84, "lower_mark_eV": -7.4, "upper_mark_eV": -1.5}, "S 3p": {"electrons_per_atom": 4.6, "centre_eV": -3.97, "lower_mark_eV": -7.3, "upper_mark_eV": -1.6}}, "states_at_the_fermi_level_per_eV_per_atom": 0.002, "mean_states_per_eV_per_atom_in_ranges_from_the_fermi_level": {"−1.5 to 0 eV": 0.3, "−0.3 to 0 eV": 0.026, "0 to 0.3 eV": 0.031, "0 to 1.5 eV": 0.34}, "shares_at_the_fermi_level_percent": {"Sn 5p": 51, "S 3p": 13, "Sn 5s": 13, "Se 4p": 7, "the rest": 16}, "states_at_the_fermi_level_per_eV_per_atom_of_its_element": {"Sn 5s": 0.001, "Sn 5p": 0.002, "Se 4p": 0.001, "S 3p": 0.001}}, "structure": {"cell": {"a": 7.134, "b": 12.463, "c": 7.166, "beta": 109.67}, "sites": [["Sn", "4c", 0.25, 0.25, 0], ["Sn", "8f", 0.2418, 0.0867, 0.5052], ["Se", "4e", 0, 0.5796, 0.25], ["S", "4e", 0, 0.2571, 0.25], ["S", "4e", 0, 0.9134, 0.25]], "relaxed_in": "r²SCAN+rVV10", "starting_structure": "a calculated one from the Alexandria database"}, "ground_state": {"method": "r²SCAN+rVV10", "program": "our DFT code", "energy_above_hull_meV_per_atom": 80, "magnetic_order": "none"}, "notes_on_the_results": {"notes": ["Part of Sn 5p lies far down, among the s bands, which pull its lower mark down to −13.8 eV, and can pull its centre too, which comes out at −5.21 eV, so neither is given as a value.", "Within 1.5 eV of the Fermi level the density of states, per eV and atom and averaged over about 0.1 eV, is highest (0.72) at the upper end of that range. Within 1.5 eV of the Fermi level it is lowest (0.002) at the Fermi level.", "The remaining notes are on the crystal's structure and ground state.", "The ground state's bands, in r²SCAN+rVV10, touch or overlap only slightly, and that functional can close a real gap."]}, "run_times": {"this_property": ["Our DFT code, r²SCAN+rVV10 single point with density of states (12 atoms, 5×5×5 k-mesh, 1,210-point k-mesh for the density of states): 47 s on 16 vCPUs (AMD EPYC)."]}}